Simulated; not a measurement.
{"formula": "AgPF6", "space_group": "Fm-3m", "property": "large polarons", "method": {"name": "r²SCAN, by Fröhlich's model and Feynman's solution of it, from the band masses, the Born charges and the vibrations at Γ", "program": "dft", "known_error": "In our tests on six simple semiconductors and halides, the electrons' coupling lay within 20% of the value that follows from measurements in five (listed by Devreese, arXiv:cond-mat/0004497) and was half of it in CuCl (whose measured phonon we took from memory), and holes, edges of d or f bands and compounds of Pb, Bi or Po weren't tested."}, "notes": ["Masses are in electron masses, at the polar phonons' energy from each band edge, and α is the Fröhlich coupling. The model leaves out short-range forces, which can trap a carrier whatever its α.", "The remaining notes are on the crystal's structure and ground state.", "r²SCAN puts Cu's and Ag's filled d levels too high, so such a compound's gap is typically 1 to 2 eV too narrow, and can close."], "caution": "Some of these results are doubtful; see the notes after them.", "structure": {"cell": {"a": 8.142}, "sites": [["Ag", "4a", 0, 0, 0], ["P", "4b", 0.5, 0.5, 0.5], ["F", "24e", 0.3014, 0, 0]], "relaxed_in": "r²SCAN", "starting_structure": "a calculated one from the Materials Project"}, "values": {"electron_frohlich_coupling": null, "electron_polaron_binding_meV": null, "electron_polaron_mass_m_e": null, "hole_frohlich_coupling": null, "hole_polaron_binding_meV": null, "hole_polaron_mass_m_e": null, "mean_longitudinal_polar_phonon_meV": null}, "ground_state": {"method": "r²SCAN", "program": "dft", "energy_above_hull_meV_per_atom": 34, "magnetic_order": "none"}, "notes_on_the_results": {"notes": ["A vibration at Γ is imaginary, at 51i cm⁻¹, so the crystal would distort. That vibration's kinetic energy is 100% F.", "ε∞ is 1.83. What follows is for the undistorted crystal, and leaves out any vibration that stays imaginary with the long wave's own field. By the others, 1/ε∞ − 1/ε₀, as a mean over directions, is 0.289. The longitudinal polar modes that screen most lie between 16 and 111 meV. One mean stands for them only roughly. Of all this, only ε∞ counts as a value.", "Electrons, at Γ: the conductivity mass is 0.64, and α uses ⟨√m⟩² = 0.64. Summed over the polar modes, α is 4.93, and with a mean phonon of 37 meV the length √(ħ/2mω) is 12.6 Å. The polaron is bound by 197 meV, and its mass is 2.4. None of these numbers for the electrons counts as a value, since the crystal would distort.", "Holes, at X: the conductivity mass is 6.6, and α uses ⟨√m⟩² = 8.0. Summed over the polar modes, α is 17.40, and with a mean phonon of 37 meV the length √(ħ/2mω) is 3.6 Å. The polaron is bound by 1300 meV, and its mass is 37000. With the band's anisotropy, the coupling is taken to add to the polaron's mass as α = 23.53 would in a round band. By direction and band, the masses run from about 4.1 to 44 or more, so one mass stands for them only roughly. The polaron's binding and mass are unsure, since so strongly coupled a carrier may well trap itself and hop, which a large polaron's model doesn't describe. None of these numbers for the holes counts as a value, since the crystal would distort.", "The remaining notes are on the crystal's structure and ground state.", "The crystal lies 34 meV per atom above another structure of this formula, one from Alexandria in space group R-3."]}, "run_times": {"this_property": ["r²SCAN DFPT Γ-point phonons, permittivity and Born charges with their ground state (8 atoms, 4×4×4 k-mesh, further k-points of its own for the field's response): 26 s on 4 vCPUs (AMD EPYC).", "r²SCAN single point with band energies, 2 runs (8 atoms, 4×4×4 k-mesh): 8 s (bands at 49 k-points) and 10 s (bands at 56 k-points) on 4 vCPUs (Intel Xeon).", "Together these used 2.9 vCPU-minutes."]}}